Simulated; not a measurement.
{"formula": "NiPd5", "space_group": "R32", "property": "relaxed structure and formation energy", "method": {"name": "r²SCAN", "program": "dft", "known_error": "On magnetic metals in our tests, it missed measured formation enthalpies by 0.08 eV per atom and volumes by 2% on average. Its competing phases and elements may have used any of our builds. Put on one zero, their energies agreed within 0.13 meV per atom in nine of ten, but about one magnetic run in fifty ended in another state."}, "notes": ["A learned potential took the relaxation's first steps, and DFT finished it. No distortion of lower symmetry was looked for, except any that an order of spins or orbitals brings, so the crystal may be unstable against one.", "The hull is built from a list of measured and predicted phases of these elements, in the same method. Most of those were relaxed by a learned potential and then loosely by DFT, which in a few left the potential's cell as it was.", "In our tests the cohesive energies of 22 transition metals missed by 0.4 eV per atom on average, and a compound carries its elements' errors in proportion.", "The states at the Fermi level are averaged over about 0.1 eV.", "A label such as Pd1 counts that element's sites, in the structure's order.", "The formation energy is relative to ferromagnetic fcc Ni and fcc Pd (ferromagnetic in r²SCAN, unlike the real metal; the moments lower that metal by about 10 meV per Pd atom).", "r²SCAN can give a metal moments that are too large, or that the real one lacks, and can choose the wrong order."], "caution": "Some of these results are doubtful; see the notes after them.", "structure": {"cell": {"a": 4.712, "c": 13.576}, "sites": [["Ni", "3a", 0, 0, 0], ["Pd", "6c", 0, 0, 0.333], ["Pd", "9e", 0.3352, 0, 0.5]], "relaxed_in": "r²SCAN", "before_relaxation": {"source": "a calculated one from the Alexandria database", "space_group": "R32", "cell": {"a": 4.761, "c": 13.652}, "sites": [["Ni", "3a", 0, 0, 0], ["Pd", "6c", 0, 0, 0.3341], ["Pd", "9e", 0.337, 0, 0.5]]}}, "values": {"formation_energy_eV_per_atom": 0.038, "energy_above_hull_meV_per_atom": 53, "cohesive_energy_eV_per_atom": 4.15, "band_gap_eV": 0.0, "states_at_fermi_level_per_eV_per_atom": 1.03, "unenhanced_sommerfeld_coefficient_mJ_per_K2_per_mol_of_atoms": 2.44, "density_g_per_cm3": 11.28, "volume_Å3_per_atom": 14.5, "magnetic_order": "ferromagnetic", "kind_of_order_is_decided_in_this_method": true, "net_moment_μB_per_formula_unit": 2.64, "dimensions_of_bonding": 3, "is_polar": null, "nearest_neighbours_Å": {"Pd–Pd": 2.71, "Ni–Pd": 2.72}, "neighbours": {"Ni": "12 Pd (6 at 2.72 and 6 at 2.75 Å) [anticuboctahedron]", "Pd1": "3 Ni at 2.72 Å and 9 Pd (3 at 2.72, 3 at 2.75 and 3 at 2.76 Å) [anticuboctahedron]", "Pd2": "10 Pd at 2.71 to 2.76 Å and 2 Ni at 2.75 Å [anticuboctahedron]"}, "lowest_mixture_of_other_formulas": [{"formula": "NiPd3", "space_group": "P4/mmm", "share_of_atoms": 0.667, "formation_energy_eV_per_atom": -0.023, "structure_is_by_analogy": true}, {"formula": "Pd", "share_of_atoms": 0.333}], "energy_above_that_mixture_meV_per_atom": 53}, "notes_on_the_results": {"notes": ["Another structure of this formula, one from Alexandria in space group P4/mmm, lies 49 meV per atom below the crystal. That structure has a formation energy of −0.011 eV per atom and 14.3 Å³ per atom, and is listed with 6 atoms in its primitive cell. On its own mesh of k-points, that structure's gap is zero in r²SCAN.", "In its magnetic order, a distortion strains the crystal by up to 0.6% and shifts atoms by up to 0.02 Å, which is averaged out in the structure that is given.", "The search for the ground state has two passes, and its times and messages cover both. That descent is used where it ends clearly lower. The competing phases had no such descent, so a magnetic one may have a lower state too, which would raise the crystal against it.", "The filling of the orbitals can lower the symmetry, and so split sites and k-points that would be equivalent. The space group, polarity and names of k-points here are those of the structure with any slight distortion averaged out. To within 0.01 Å, the relaxed atoms themselves have the space group C2."]}, "run_times": {"relaxation_and_ground_state": ["The learned potential PET-OMat, first guess at the structure, which DFT may not use (6 atoms): 10 s on 4 vCPUs (AMD EPYC).", "r²SCAN single point, 7 runs (6 atoms, spin-polarised): from 25 s (100 k-points) to 2.8 min (11×11×11 k-mesh) on 4 vCPUs (AMD EPYC), summing to 9.3 min.", "r²SCAN single point, 2 runs (spin-polarised): 21 s (12 atoms, 392 k-points, light settings) and 42 s (6 atoms, 1,600 k-points) on 16 vCPUs (AMD EPYC).", "r²SCAN relaxation, 3 runs (6 atoms, spin-polarised): from 51 s (448 k-points, 5 steps) to 2.0 min (1,600 k-points, 4 steps) on 16 vCPUs (AMD EPYC), summing to 4.5 min.", "r²SCAN relaxation (6 atoms, 448 k-points, spin-polarised, 5 steps): 3.1 min on 4 vCPUs (Intel Xeon).", "r²SCAN single point (6 atoms, 675 k-points, light settings): 12 s on 4 vCPUs (AMD EPYC).", "r²SCAN single point, 5 runs (spin-polarised): from 41 s (12 atoms, 350 k-points, light settings) to 4.2 min (24 atoms, 400 k-points) on 16 vCPUs (AMD EPYC), summing to 9.3 min.", "r²SCAN relaxation, 2 runs (spin-polarised): 54 s (12 atoms, 240 k-points, 6 steps) and 3.8 min (24 atoms, 120 k-points, 8 steps) on 16 vCPUs (AMD EPYC).", "r²SCAN search for the lowest filling of the orbitals (6 atoms, 100 k-points, spin-polarised): 74 s on 4 vCPUs (Intel Xeon).", "r²SCAN relaxation, 4 runs (spin-polarised): from 2.1 min (6 atoms, 448 k-points, 5 steps) to 8.5 min (6 atoms, 1,080 k-points, 6 steps) on 4 vCPUs (Intel Xeon), summing to 18 min.", "r²SCAN relaxation, 4 runs (spin-polarised): from 3.7 min (12 atoms, 540 k-points, 5 steps) to 12 min (24 atoms, 128 k-points, 8 steps) on 16 vCPUs (Intel Xeon), summing to 28 min.", "r²SCAN single point, 13 runs (light settings): from 50 s (6 atoms, 600 k-points, spin-polarised) to 14 min (24 atoms, 144 k-points, spin-polarised) on 4 vCPUs (Intel Xeon), summing to 55 min.", "r²SCAN single point with band energies (6 atoms, 1,080 k-points, bands at 639 k-points, spin-polarised): 2.6 min on 4 vCPUs (Intel Xeon).", "Together these used 19 vCPU-hours."]}}